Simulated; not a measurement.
{"title": "Oxidant's insertion, on α-cristobalite SiO₂(101) with 4.9 single silanols per nm²: first SiH₂Me₂ binds at O–H and loses H as H₂; and in this step O₃ enters the grafted atom's bond to H", "sort": "oxidant's insertion", "process": "Steps of this sort occur in a co-reactant's half-cycle of atomic layer deposition. These molecules and this surface are one of many combinations that were calculated for comparison, and need not be a working process.", "equation": "O–SiHMe₂* + O₃ → O–SiMe₂(OOOH)*", "notation": "A star marks what is bound to the surface. The atoms before a grafted atom count the surface's hydrogens that its ligands have taken, and it may be bonded to more. Me is methyl.", "surface": "α-cristobalite SiO₂(101) with 4.9 single silanols per nm², carrying the product of O–H* + SiH₂Me₂ → O–SiHMe₂* + H₂. Its Si atom is bonded to one O of the face's own", "molecules": ["SiH₂Me₂, dimethylsilane", "O₃, ozone"], "series": [{"series": "on α-cristobalite SiO₂(101) with 4.9 single silanols per nm²: first a precursor of Si binds at O–H and loses H as H₂; and in this step O₃ enters the grafted atom's bond to H", "what_changes": "the rest of the precursor", "here": "SiH₂Me₂"}, {"series": "on α-cristobalite SiO₂(101) with 4.9 single silanols per nm²: first SiH₂Me₂ binds at O–H and loses H as H₂; and in this step O₃ enters the grafted atom's bond to L", "what_changes": "which ligand L reacts", "here": "H"}], "method": {"slab": "The slab was cut from the bulk crystal, with two sheets of tetrahedra. Its lowest layers are held at the bulk's places, and their cut bonds are capped with H. Its top was annealed with the learned potential PET-MAD-S 1.6, and r²SCAN+rVV10 then chose among several forms. The cell has r²SCAN+rVV10's own lattice constants. For this record DFT relaxed all but the 40 held atoms of the slab's 121 (Si₃₃C₂H₂₂O₆₄), in a periodic cell of 12.86 by 12.86 Å at 99° (1.63 nm²) that is 25 Å high.", "dft": "Plane-wave PAW DFT in our DFT code, with a cutoff of 540 eV (around which the plane waves fade out), the Γ point alone, Gaussian smearing of 0.01 eV and a dipole correction. Each gas is one molecule in a box, at the same cutoff. Structures were converged on r²SCAN+rVV10's own forces, to 0.03 eV/Å unless a doubt says otherwise, by our optimiser, in which a learned potential only chooses the next point. Each energy is then a single point with a search for lower electronic states, magnetic ones included. The values in HSE06-D3(BJ), rev-vdW-DF2, RPBE and ωB97M-V are such single points on r²SCAN+rVV10's structures, and not those methods' own minima or saddles. RPBE has no dispersion term, so can put a state that dispersion binds, as it does a large adsorbed molecule, far too high.", "search": "Paths were searched with the potential PET-MAD (PET-MAD-S 1.6, learned from r²SCAN without spin), with D3(BJ) added. From 1 choice of reacting atoms it relaxed 281 poses with the bonds half made, tried to climb from 38 of them to saddles, and drove the bonds from 20 other starts, and found 17 paths, repeats included. A second learned potential made 152 further searches for saddles and relaxed 200 poses of the adsorbed gas. 10 of the lowest paths were then tried in DFT. The record gives one that runs downhill from the gas if there is one, and otherwise the lowest, preferring those without side reactions. Each saddle has a negative curvature in DFT, and was followed down on both sides. A lower path, or another reaction altogether, may exist. Any barrier between the gas and the path's start wasn't searched for in DFT.", "clusters": "A value “on a cluster” is the slab's in ωB97M-V, plus the named method's less ωB97M-V's on C2H8O4Si, which is cut from each structure around the reacting atoms, with H on its 1 cut bonds. A gas is its own cluster. Those runs are our DFT code's, all-electron and scalar-relativistic, with the functionals in x2c-TZVPPall with added diffuse functions, and with no counterpoise correction. CCSD(T) is on restricted Hartree–Fock orbitals, with a frozen core and frozen natural orbitals, in x2c-TZVPPall, and MP2 adds the step to x2c-QZVPPall with diffuse functions, without extrapolating. Whatever the cluster leaves out, such as most of a molecule's binding by dispersion, stays the hybrid's.", "zero_point_terms": "They are harmonic, from the vibrations of 14 atoms at and around the reacting bonds, with all the others held. Each is for r²SCAN+rVV10's own states, and needn't suit a method whose value is between others."}, "known_errors": ["This sort of step hasn't been checked against measurements. Where 17 of our saddles' energies from the gas were set against experiments, mostly for small molecules on silicon and metals, r²SCAN+rVV10 was off by 0.38 eV on average (70% of their mean size), and too low in 16. On the same structures the error was 0.30 eV (55%) in rev-vdW-DF2, 0.28 eV (51%) in RPBE.", "In 97 random steps of this kind, searched with one potential, a second search with twice the tries found a path more than 0.1 eV lower, or one with no barrier, in 16, where barriers averaged 0.9 eV. Three slower ones hadn't ended, and neither search can find a mechanism that wasn't among its routes.", "On our structures, mostly of non-metals, VASP's single points repeated 133 of r²SCAN+rVV10's barriers to 0.008 eV on average (1% of their mean size), and 159 reaction energies to 0.012 eV (1%). A finer k-mesh moved such values by under 0.01 eV on average (under 1%), and by 0.17 eV at most.", "Energies are electronic ones, extrapolated to no smearing, with no zero-point, thermal or entropy terms and no spin–orbit coupling. They hold for this slab and coverage, and the slab's size wasn't varied for this case."], "doubts": ["Ozone is partly a diradical, which one determinant describes poorly, so its barriers are less sure than the others'."], "reacting_bonds": {"site_and_mechanism": "with an end oxygen going to each atom", "bonds_to_form": ["Si112–O122", "H113–O124"], "bonds_to_break": ["Si112–H113"]}, "outcome": "One saddle was found on the path.", "values": [{"quantity": "barrier", "definition": "The energy of the saddle less that of the adsorbed complex. The path itself starts 0.05 eV above the latter, and no barrier between those two was calculated. In RPBE, another of the path's saddles or minima gives a larger value, which is the one given.", "eV": {"r²SCAN+rVV10": 0.06, "CCSD(T) on a cluster": null, "HSE06-D3(BJ)": 0.2, "rev-vdW-DF2": -0.01, "RPBE": 0.05, "ωB97M-V": 0.46}, "agreement": "The slab's 4 methods with dispersion lie on both sides of zero, and span 0.47 eV.", "zero_point_term_to_add_eV": {"r²SCAN+rVV10": -0.06}}, {"quantity": "saddle's energy from the gas", "definition": "The energy of the saddle less that of the reactants apart. It's negative where the saddle lies below the gas's level.", "eV": {"r²SCAN+rVV10": -0.31, "CCSD(T) on a cluster": null, "HSE06-D3(BJ)": -0.07, "rev-vdW-DF2": -0.31, "RPBE": 0.08, "ωB97M-V": 0.14}, "agreement": "The slab's 4 methods with dispersion disagree on the sign, and span 0.45 eV, or 145% of r²SCAN+rVV10's value. RPBE, without dispersion, has the opposite sign to r²SCAN+rVV10.", "zero_point_term_to_add_eV": {"r²SCAN+rVV10": -0.03}}, {"quantity": "reverse barrier", "definition": "The energy of the saddle less that of the path's end.", "eV": {"r²SCAN+rVV10": 3.59, "CCSD(T) on a cluster": null, "HSE06-D3(BJ)": 3.79, "rev-vdW-DF2": 3.17, "RPBE": 3.05, "ωB97M-V": 4.27}, "agreement": "The slab's 4 methods with dispersion span 1.10 eV, or 31% of r²SCAN+rVV10's value.", "zero_point_term_to_add_eV": {"r²SCAN+rVV10": -0.21}}, {"quantity": "largest rise", "definition": "Each method's own largest rise from one state to a later one, between the reactants and the products, among the states that it calculated. In r²SCAN+rVV10 it's from the adsorbed complex to the saddle.", "eV": {"r²SCAN+rVV10": 0.06, "CCSD(T) on a cluster": null, "HSE06-D3(BJ)": 0.2, "rev-vdW-DF2": 0.0, "RPBE": 0.09, "ωB97M-V": 0.46}, "agreement": "The slab's 4 methods with dispersion span 0.46 eV.", "zero_point_term_to_add_eV": {"r²SCAN+rVV10": -0.06}}, {"quantity": "adsorption energy", "definition": "The energy of the adsorbed complex less that of the reactants apart. It's negative where the gas binds, before it reacts. Only places near the reacting sites were searched.", "eV": {"r²SCAN+rVV10": -0.38, "CCSD(T) on a cluster": null, "HSE06-D3(BJ)": -0.26, "rev-vdW-DF2": -0.3, "RPBE": 0.09, "ωB97M-V": -0.32}, "agreement": "The slab's 4 methods with dispersion agree on the sign, and span 0.12 eV, or 32% of r²SCAN+rVV10's value. RPBE, without dispersion, has the opposite sign to r²SCAN+rVV10.", "zero_point_term_to_add_eV": {"r²SCAN+rVV10": 0.03}}, {"quantity": "reaction energy", "definition": "The energy of the path's end less that of the reactants apart. It's negative where the step releases energy. The product is the minimum in which this path ends, and may not be the lowest.", "eV": {"r²SCAN+rVV10": -3.9, "CCSD(T) on a cluster": null, "HSE06-D3(BJ)": -3.86, "rev-vdW-DF2": -3.48, "RPBE": -2.97, "ωB97M-V": -4.13}, "agreement": "The slab's 4 methods with dispersion agree on the sign, and span 0.65 eV, or 17% of r²SCAN+rVV10's value. RPBE, without dispersion, has the same sign as r²SCAN+rVV10.", "zero_point_term_to_add_eV": {"r²SCAN+rVV10": 0.18}}, {"quantity": "reaction energy to the lowest product found", "definition": "The same equation's energy, to the lowest product of a separate search over sites and conformers, which a learned potential proposed and DFT relaxed. No path to that product was calculated. This case's series take this value. Its route or site, before it relaxed: with an end oxygen going to each atom. In it Si112 is bonded to O98, O122, C114 and C118; H113 is bonded to O124; O122 is bonded to O123 and Si112; O124 is bonded to H113 and O123.", "eV": {"r²SCAN+rVV10": -4.09, "HSE06-D3(BJ)": -4.05, "rev-vdW-DF2": -3.69, "RPBE": -3.07, "ωB97M-V": -4.32}, "agreement": "The slab's 4 methods with dispersion agree on the sign, and span 0.63 eV, or 15% of r²SCAN+rVV10's value. RPBE, without dispersion, has the same sign as r²SCAN+rVV10."}], "rate_constants": {"about": "log₁₀ of rates in s⁻¹ over one saddle at one site, by harmonic transition-state theory. Each takes its method's energies, and r²SCAN+rVV10's quantum vibrations of the atoms that the zero-point terms cover, with those under 50 cm⁻¹ raised to that. The spread is that of the methods with dispersion. It isn't the whole error, since tunnelling, other paths, anharmonic motion and the other atoms' entropy are left out. None is given where a barrier is too low for the theory, or from a molecule that the method binds by under 3kT. They haven't been checked against measurements, and aren't rates of growth or etching.", "tables": [{"of": "From the gas over the saddle. It's for a free site and an ideal gas at 1 Torr, and holds while adsorbed molecules mostly desorb again. None is given where they would mostly fill the site.", "rates": [{"celsius": 100, "log10_per_second": {"r²SCAN+rVV10": null, "HSE06-D3(BJ)": 2.8, "rev-vdW-DF2": null, "RPBE": 0.8, "ωB97M-V": 0.0}}, {"celsius": 200, "log10_per_second": {"r²SCAN+rVV10": null, "HSE06-D3(BJ)": 2.7, "rev-vdW-DF2": null, "RPBE": 1.1, "ωB97M-V": 0.5}}, {"celsius": 300, "log10_per_second": {"r²SCAN+rVV10": 4.8, "HSE06-D3(BJ)": 2.6, "rev-vdW-DF2": 4.7, "RPBE": 1.3, "ωB97M-V": 0.8}, "spread_in_decades": 4.0}, {"celsius": 400, "log10_per_second": {"r²SCAN+rVV10": 4.4, "HSE06-D3(BJ)": 2.6, "rev-vdW-DF2": 4.4, "RPBE": 1.5, "ωB97M-V": 1.0}, "spread_in_decades": 3.4}]}, {"of": "From the adsorbed complex over the saddle. The molecule can desorb instead, so this doesn't rank gases by how readily they react. In RPBE another saddle or minimum gives a larger rise, so there the step is probably slower.", "rates": [{"celsius": 100, "log10_per_second": {"r²SCAN+rVV10": null, "HSE06-D3(BJ)": 9.9, "rev-vdW-DF2": null, "RPBE": null, "ωB97M-V": 6.3}}, {"celsius": 200, "log10_per_second": {"r²SCAN+rVV10": null, "HSE06-D3(BJ)": 10.3, "rev-vdW-DF2": null, "RPBE": null, "ωB97M-V": 7.5}}, {"celsius": 300, "log10_per_second": {"r²SCAN+rVV10": null, "HSE06-D3(BJ)": 10.6, "rev-vdW-DF2": null, "RPBE": null, "ωB97M-V": 8.2}}, {"celsius": 400, "log10_per_second": {"r²SCAN+rVV10": null, "HSE06-D3(BJ)": 10.8, "rev-vdW-DF2": null, "RPBE": null, "ωB97M-V": 8.8}}]}, {"of": "Backwards from the path's end over the saddle.", "rates": [{"celsius": 100, "log10_per_second": {"r²SCAN+rVV10": -32.1, "HSE06-D3(BJ)": -34.9, "rev-vdW-DF2": -26.5, "RPBE": -24.9, "ωB97M-V": -41.3}, "spread_in_decades": 14.8}, {"celsius": 200, "log10_per_second": {"r²SCAN+rVV10": -22.4, "HSE06-D3(BJ)": -24.6, "rev-vdW-DF2": -17.9, "RPBE": -16.7, "ωB97M-V": -29.6}, "spread_in_decades": 11.7}, {"celsius": 300, "log10_per_second": {"r²SCAN+rVV10": -16.0, "HSE06-D3(BJ)": -17.8, "rev-vdW-DF2": -12.3, "RPBE": -11.3, "ωB97M-V": -22.0}, "spread_in_decades": 9.7}, {"celsius": 400, "log10_per_second": {"r²SCAN+rVV10": -11.5, "HSE06-D3(BJ)": -13.1, "rev-vdW-DF2": -8.4, "RPBE": -7.5, "ωB97M-V": -16.6}, "spread_in_decades": 8.2}]}]}, "notes": ["CCSD(T) on a cluster gave no energy for the arriving gas, the path's start, the saddle and the adsorbed complex. A closed shell or a doublet on the cluster can't stand for the slab's spin."], "states": {"about": "All of these are r²SCAN+rVV10's, unless a key names another method. An atom's number is its place in the cell, and a bonded neighbour is any atom within about 1.3 times the sum of the covalent radii, which at a saddle can be a mere contact. Energies count from the surface before the step, with any arriving gas far away. An imaginary wavenumber is from DFT's curvature along a direction that the optimiser's model gave, so its size is a lower limit. Atoms' moments are Hirshfeld's. A slab's gap and edges are those of the whole thin slab at its k-points, surface states and underside included, so they aren't the material's own. Where a molecule has no bound empty level, its LUMO is a state of its box. The dipole is the whole cell's, and is positive where its positive end is on top.", "in_order": [{"state": "the surface before the step", "is": "a minimum", "lengths_Å": {"Si112–H113": 1.49}, "bonded_neighbours_Å": {"Si112": "H113 1.49, O98 1.66, C118 1.85, C114 1.86", "H113": "Si112 1.49"}, "bader_charges_e": {"Si112": 3.02, "H113": -0.72}, "gap_eV": {"r²SCAN+rVV10": 6.19, "HSE06-D3(BJ)": 7.06}, "band_edges_from_the_vacuum_eV": {"r²SCAN+rVV10": {"highest_filled": -7.59, "lowest_empty": -1.4}, "HSE06-D3(BJ)": {"highest_filled": -8.26, "lowest_empty": -1.2}}, "dipole_e_Å": 0.05}, {"state": "the arriving gas", "is": "a molecule of O₃", "bonded_neighbours_Å": {"O122": "O123 1.27", "O124": "O123 1.27"}, "bader_charges_e": {"O122": -0.1, "O124": -0.1}, "moments_muB": {"molecule": 0.0, "O122": 0.34, "O124": -0.34}, "homo_lumo_gap_eV": {"r²SCAN+rVV10": 2.37, "HSE06-D3(BJ)": 4.42}}, {"state": "the adsorbed complex", "is": "a minimum off the path, the lowest that was found with the gas whole, which may lie at another site", "energy_eV": -0.38, "lengths_Å": {"O124–H109": 1.98, "O122–Si81": 3.32}, "bonded_neighbours_Å": {"Si81": "O85 1.61, O104 1.62, O78 1.62, O57 1.62", "H109": "O105 0.97", "O122": "O123 1.26", "O124": "O123 1.27"}, "bader_charges_e": {"Si81": 3.35, "H109": 0.63, "O122": -0.09, "O124": -0.15, "sum over the atoms from the gas": 0.0}, "moments_muB": {"cell": 0.0, "O122": 0.27, "O124": -0.26}, "gap_eV": {"r²SCAN+rVV10": 1.27, "HSE06-D3(BJ)": 2.91}, "dipole_e_Å": 0.16}, {"state": "the path's start", "is": "a minimum", "energy_eV": -0.32, "lengths_Å": {"Si112–O122": 3.55, "H113–O124": 1.96, "Si112–H113": 1.52}, "bonded_neighbours_Å": {"Si112": "H113 1.52, O98 1.64, C118 1.85, C114 1.85", "H113": "Si112 1.52", "O122": "O123 1.29", "O124": "O123 1.26"}, "bader_charges_e": {"Si112": 3.0, "H113": -0.59, "O122": -0.25, "O124": -0.11, "sum over the atoms from the gas": -0.16}, "moments_muB": {"cell": 0.0, "O122": 0.15, "O124": -0.13}, "gap_eV": {"r²SCAN+rVV10": 1.5, "HSE06-D3(BJ)": 2.69}, "dipole_e_Å": 0.3}, {"state": "the saddle", "is": "a saddle", "energy_eV": -0.31, "lengths_Å": {"Si112–O122": 3.58, "H113–O124": 1.53, "Si112–H113": 1.59}, "angles_deg": {"H113–Si112–O122": 49, "Si112–H113–O124": 152}, "imaginary_wavenumber_per_cm": 151, "bonded_neighbours_Å": {"Si112": "H113 1.59, O98 1.63, C118 1.85, C114 1.85", "H113": "Si112 1.59", "O122": "O123 1.31", "O124": "O123 1.29"}, "bader_charges_e": {"Si112": 2.95, "H113": -0.41, "O122": -0.3, "O124": -0.18, "sum over the atoms from the gas": -0.34}, "moments_muB": {"cell": 0.0, "O122": 0.26, "O124": -0.18, "O123": 0.13}, "gap_eV": {"r²SCAN+rVV10": 1.8, "HSE06-D3(BJ)": 2.91}, "dipole_e_Å": 0.24}, {"state": "the path's end", "is": "a minimum", "energy_eV": -3.9, "lengths_Å": {"Si112–O122": 1.71, "H113–O124": 0.97, "Si112–H113": 3.16}, "bonded_neighbours_Å": {"Si112": "O98 1.62, O122 1.71, C114 1.84, C118 1.85", "H113": "O124 0.97", "O122": "O123 1.45, Si112 1.71", "O124": "H113 0.97, O123 1.42"}, "bader_charges_e": {"Si112": 3.13, "H113": 0.58, "O122": -0.83, "O124": -0.55, "sum over the atoms from the gas": -1.42}, "gap_eV": {"r²SCAN+rVV10": 5.37, "HSE06-D3(BJ)": 7.07}, "dipole_e_Å": 0.38}]}, "structures": {"about": "Positions in Å of the reacting groups and the atoms that hold them, with the vacuum along +z. The slab is periodic in its plane, so two bonded atoms may be printed a cell apart. The minima and saddles are r²SCAN+rVV10's.", "the path's start": "O98 1.22 11.14 13.86; Si112 0.68 10.72 15.35; H113 1.90 10.74 16.25; C114 -0.49 12.02 15.97; C118 -0.05 9.01 15.37; O122 3.07 13.32 15.62; O123 2.69 13.08 16.83; O124 3.02 11.97 17.30", "the saddle": "O98 1.17 11.13 13.84; Si112 0.60 10.74 15.32; H113 1.86 10.89 16.28; C114 -0.56 12.04 15.93; C118 -0.03 9.00 15.40; O122 3.07 13.31 15.59; O123 2.64 12.97 16.78; O124 2.85 11.74 17.08", "the path's end": "O98 1.18 11.21 13.77; Si112 1.36 11.25 15.38; H113 4.01 11.27 17.10; C114 -0.25 11.58 16.21; C118 2.25 9.76 16.01; O122 2.36 12.63 15.50; O123 2.82 12.71 16.88; O124 4.15 12.22 16.90"}, "run_times": ["search for the lowest product with the learned potential PET-MAD and D3(BJ), 2 runs (123 to 124 atoms): 532 to 1,363 s each on 16 vCPUs (AMD EPYC).", "first guesses at the step's saddles with the learned potential PET-MAD and D3(BJ), 2 runs (123 to 124 atoms): 305 to 460 s each on 16 vCPUs (AMD EPYC, Intel Xeon).", "relaxations with a learned potential, and not DFT, 3 runs (121 to 124 atoms): 15 to 44 s each on one shared H100.", "checks of the proposed structures with the learned potential PET-MAD and D3(BJ), 3 runs (123 to 124 atoms): 45 to 250 s each on 8 vCPUs (AMD EPYC, Intel Xeon).", "r²SCAN+rVV10 relaxation in our DFT code, with the learned potential PET-MAD choosing the steps, 14 runs (112 to 124 atoms): 32 to 694 s each on 16 vCPUs (AMD EPYC, Intel Xeon).", "r²SCAN+rVV10 single point in our DFT code, with a search for lower electronic states, 17 runs (112 to 124 atoms): 41 to 458 s each on 16 vCPUs (AMD EPYC, AMD EPYC 9755, Intel Xeon, Intel Xeon 6975P-C).", "r²SCAN+rVV10 relaxation of a molecule in our DFT code, with the learned potential PET-MAD choosing the steps, 3 runs (3 to 11 atoms): 18 to 55 s each on 8 vCPUs (AMD EPYC).", "r²SCAN+rVV10 single point of a molecule in our DFT code, with a search for lower electronic states, 3 runs (3 to 11 atoms): 23 to 55 s each on 8 vCPUs (AMD EPYC).", "search for the step's paths with the learned potential PET-MAD and D3(BJ) (124 atoms): 6,384 s on 16 vCPUs (Intel Xeon).", "searches for saddles and their ends with a learned potential, and not DFT, 3 runs (124 atoms): 11 to 144 s each on one shared H100.", "turning groups about their bonds, with no energies: 3 s on 4 vCPUs (Intel Xeon).", "r²SCAN+rVV10 search for saddles and their ends in our DFT code, with the learned potential PET-MAD choosing the steps (124 atoms): 9,101 s on 16 vCPUs (AMD EPYC).", "rev-vdW-DF2 single point in our DFT code, with a search for lower electronic states, 2 runs (121 to 124 atoms): 43 to 57 s each on 16 vCPUs (AMD EPYC).", "RPBE single point in our DFT code, with a search for lower electronic states, 2 runs (121 to 124 atoms): 30 to 35 s each on 16 vCPUs (AMD EPYC).", "HSE06-D3(BJ) single point in our DFT code, with a search for lower electronic states, 2 runs (121 to 124 atoms): 15 to 20 s each on one H100.", "ωB97M-V single point in our DFT code, with a search for lower electronic states, 2 runs (121 to 124 atoms): 33 s each on one H100.", "rev-vdW-DF2 single point of a molecule in our DFT code, with a search for lower electronic states (3 atoms): 19 s on 8 vCPUs (AMD EPYC).", "RPBE single point of a molecule in our DFT code, with a search for lower electronic states (3 atoms): 10 s on 8 vCPUs (AMD EPYC).", "HSE06-D3(BJ) single point of a molecule in our DFT code, with a search for lower electronic states (3 atoms): 12 s on 8 vCPUs (AMD EPYC).", "ωB97M-V single point of a molecule in our DFT code, with a search for lower electronic states (3 atoms): 31 s on 8 vCPUs (AMD EPYC).", "rev-vdW-DF2 single points on 4 structures in our DFT code, with a search for lower electronic states (124 atoms): 1,020 s on 16 vCPUs (AMD EPYC).", "RPBE single points on 4 structures in our DFT code, with a search for lower electronic states (124 atoms): 961 s on 16 vCPUs (AMD EPYC).", "HSE06-D3(BJ) single points on 4 structures in our DFT code, with a search for lower electronic states (124 atoms): 59 s on one H100.", "ωB97M-V single points on 4 structures in our DFT code, with a search for lower electronic states (124 atoms): 122 s on one H100.", "r²SCAN+rVV10 force constants by finite differences in our DFT code, 5 runs (121 to 124 atoms): 858 to 4,440 s each on 16 vCPUs (AMD EPYC, Intel Xeon, Intel Xeon 6975P-C).", "r²SCAN+rVV10 force constants by finite differences in our DFT code (3 atoms): 103 s on 8 vCPUs (AMD EPYC).", "single points of a molecule or a capped cluster in HSE06-D3(BJ), ωB97M-V, r²SCAN+rVV10, in a triple-zeta basis, in our DFT code, 2 runs (12 to 15 atoms): 7 to 8 s each on 8 vCPUs (AMD EPYC, Intel Xeon 6975P-C).", "CCSD(T) of a molecule or a capped cluster in a triple-zeta basis, with MP2 in a quadruple-zeta one, in our DFT code (12 atoms): 51 s on 8 vCPUs (Intel Xeon Platinum 8375C).", "CCSD(T) of a molecule or a capped cluster in a triple-zeta basis, with MP2 in a quadruple-zeta one, in our DFT code (15 atoms): 38 s on 16 vCPUs (AMD EPYC 9755)."]}